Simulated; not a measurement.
{"material": "amorphous Ni₅₉Zr₃₄Cu₇", "nominal_atomic_percent": {"Cu": 7.0, "Ni": 59.0, "Zr": 34.0}, "how_its_cells_were_made": "The learned potential PET-MAD-S 1.6 cooled 6 melts of about 100 atoms (starting temperature 1800 to 2000 K) at 14 to 15 K/ps, with its pressure corrected to DFT's, to 45% of their starting temperature, and then to 300 K in a few ps. VASP, in r²SCAN at one k-point, without spin, then relaxed each glass's atoms and volume at 0 K. So fast a quench leaves more disorder than a real glass has, and the composition may really crystallise or unmix.", "cell": "Number 6 of 6. One cell's values scatter about the glass's.", "atoms_in_the_cell": {"Cu": 8, "Ni": 59, "Zr": 34}, "structure": {"method": "A learned potential's quench, relaxed in r²SCAN by VASP.", "cubic_cell_side_angstrom": 11.343, "positions_angstrom": {"Cu": [[1.24, 8.86, 5.16], [1.05, 8.99, 0.63], [7.98, 6.17, 8.22], [1.8, 6.81, 1.78], [8.51, 6.74, 11.16], [2.67, 7.09, 4.06], [3.5, 6.23, 6.78], [0.37, 0.11, 8.45]], "Ni": [[3.03, 10.77, 0.29], [9.1, 2.38, 7.9], [5.73, 3.85, 0.71], [10.4, 10.14, 10.2], [4.38, 1.28, 6.29], [7.31, 1.6, 9.5], [8.32, 2.68, 5.72], [4.37, 9.57, 7.98], [0.03, 8.34, 2.9], [8.84, 1.37, 3.6], [5.75, 7.63, 7.16], [1.41, 4.07, 6.85], [6.66, 7.54, 4.94], [4.83, 6.07, 4.72], [9.64, 1.31, 10.25], [0.44, 3.73, 4.71], [8.8, 8.49, 9.3], [5.82, 10.67, 6.22], [2.66, 4.83, 4.86], [10.89, 10.39, 6.32], [1.19, 0.06, 4.38], [2.21, 4.89, 0.31], [9.73, 0.42, 1.24], [4.82, 7.93, 2.97], [2.1, 1.92, 7.4], [9.63, 6.51, 2.29], [6.74, 10.05, 8.36], [2.57, 0.75, 2.38], [8.92, 6.27, 4.8], [5.12, 10.01, 10.44], [10.16, 5.91, 9.26], [6.66, 8.74, 1.06], [1.95, 7.14, 10.71], [2.27, 8.29, 7.34], [4.79, 2.22, 2.48], [5.68, 1.41, 11.21], [4.86, 3.65, 4.64], [5.93, 6.3, 0.63], [7.81, 10.8, 2.14], [3.82, 7.42, 8.96], [6.62, 3.84, 3.07], [10.95, 7.8, 10.43], [7.12, 3.72, 7.9], [10.03, 2.96, 0.8], [1.1, 6.51, 6.23], [0.43, 10.69, 2.17], [2.62, 3.46, 9.39], [0.89, 3.02, 0.05], [4.16, 11.2, 4.25], [5.39, 3.17, 9.55], [2.34, 1.02, 9.61], [5.53, 5.58, 8.14], [8.19, 4.67, 1.11], [10.46, 7.94, 5.42], [8.23, 0.02, 5.71], [6.76, 1.42, 7.19], [6.75, 5.16, 10.13], [8.79, 8.3, 3.66], [1.59, 4.13, 2.49]], "Zr": [[7.64, 10.71, 10.79], [5.15, 11.0, 1.63], [2.27, 9.55, 9.55], [8.23, 8.56, 6.58], [0.13, 1.95, 2.7], [0.24, 6.01, 3.91], [9.2, 3.97, 3.52], [4.2, 8.69, 5.51], [6.3, 1.53, 4.5], [4.72, 0.68, 8.79], [0.61, 0.46, 11.29], [2.76, 2.26, 4.5], [4.02, 8.1, 0.5], [9.59, 8.93, 1.13], [2.33, 10.95, 6.61], [10.86, 1.69, 5.94], [6.35, 7.84, 9.71], [1.45, 5.81, 8.76], [10.17, 4.97, 6.75], [10.03, 10.47, 3.98], [3.33, 2.35, 0.41], [4.13, 3.64, 7.21], [11.05, 8.37, 7.92], [4.04, 5.07, 2.47], [9.09, 11.17, 8.11], [6.93, 5.0, 5.77], [4.18, 5.28, 10.33], [0.15, 2.84, 8.95], [7.64, 2.06, 1.28], [8.73, 3.83, 10.02], [7.12, 6.48, 2.72], [2.56, 9.55, 2.88], [11.01, 5.45, 0.47], [6.67, 9.73, 3.92]]}}, "density": {"method": "The volume that VASP's r²SCAN gave after the learned potential's quench.", "known_error": "Against 31 measured amorphous metals it was 3% high on average, and its root-mean-square error in a change was 9%.", "g_per_cm3": 8.05}, "resistivity": {"method": "Calculated by the Kubo–Greenwood formula, in r²SCAN without spin, by our plane-wave PAW DFT code, at 500 eV on a shifted 3×3×3 mesh. The formula's delta function is broadened to a half-width of 0.1 eV at 1/e of its height. The conductivity is averaged over the axes. The structure is VASP's relaxed one, with no thermal motion, so the temperature enters only by the Fermi function. Spin–orbit coupling, localisation beyond the cell, and a real sample's impurities, voids and surfaces are left out.", "known_error": "It narrowly missed our bar on 93 measured amorphous metals with under 40% of Mn, Fe and Co. It was about 10% low on average, and the root-mean-square error of the logarithm was 26% (32% among films), against 53% for one constant. By a split made afterwards, the 71 that are based on transition metals give 21% against 28%, with 83% of clearly different pairs in the right order, where our bar is 85%. All ten that measure over 300 µΩ cm came out at 0.4 to 0.7 of that. Only one of the 93 held nitrogen, and none was a boride or phosphide of an early transition metal.", "at_300_k_microohm_cm": 164.0, "at_other_broadenings_microohm_cm": {"0.05 eV": 171.0, "0.2 eV": 160.0, "0.4 eV": 162.0}, "notes_on_the_results": {"cautions": ["Among the checked alloys that were calculated at 100 to 200 µΩ cm, one constant did as well as this method (22%), so a small difference from another such alloy may not be real."]}}, "density_of_states": {"method": "Our sums over the same levels, in r²SCAN without spin, by our plane-wave PAW DFT code, each broadened by exp(−x²/s²) with s = 0.15 eV, and counting both spins.", "known_error": "It wasn't checked against measurements. A measured Sommerfeld coefficient is larger than the bare one, by the electrons' coupling to vibrations and spins.", "at_the_fermi_level_per_ev_and_atom": 0.67}, "run_times": ["r²SCAN ground state and Kubo–Greenwood sums in our DFT code (101 atoms): 273 s on 16 vCPUs (AMD EPYC)."]}